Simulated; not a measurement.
{"formula": "CoGeS", "space_group": "P2_1", "property": "orbital make-up of the electronic states", "method": {"name": "r²SCAN, with Löwdin's projections of the states", "program": "our DFT code", "known_error": "In our tests on 61 crystals, our DFT code and VASP agreed within 0.05 eV on a centre and 1 point on a share nine times in ten, but another choice of orbitals often changes a share by 10 to 60% of itself, and typically moves a centre by 0.1 eV, or by 0.3 for an early metal's d and 0.7 for a metal's p."}, "notes": ["Our DFT code projects the states on free atoms' orbitals, made orthogonal by Löwdin's method, and our own script averages over energy, so counts and shares are approximate.", "A shell's centre is the mean energy of the middle 80% of its filled states, over all its element's atoms, and its marks are the means around their 10% and 90% points. Its count includes its share of the bonds, so a formally empty shell has one too.", "Energies are from the valence-band top, and states are counted down to −12 eV, or −17 for Ge 4s, Ge 4p and S 3p. A shell may have gaps between its marks, so its centre is a mean and needn't be a level. Weight in a distant band can pull a mark far out, and the centre too.", "The shares of the highest filled and the lowest empty state are means over any states that are degenerate with them. Those within 0.3 eV can differ, since a flatter band nearby can outweigh that state.", "The rest of the states lies in shells that aren't named, such as most elements' outer s, or in no orbital, as between the atoms. Most metals' empty p shells aren't projected on, so their neighbours' counts and shares take in part of that weight."], "caution": "The crystal's structure or ground state is in some doubt; see the notes after the results.", "values": {"filled_shells": {"Co 3d": {"electrons_per_atom": 7.9, "centre_eV": -1.9, "lower_mark_eV": -4.4, "upper_mark_eV": -0.8}, "Ge 4s": {"electrons_per_atom": 1.5, "centre_eV": -8.09, "lower_mark_eV": -11.2, "upper_mark_eV": -3.6}, "Ge 4p": {"electrons_per_atom": 2.5, "centre_eV": -3.5, "lower_mark_eV": null, "upper_mark_eV": -0.8}, "S 3p": {"electrons_per_atom": 4.4, "centre_eV": -4.61, "lower_mark_eV": -7.5, "upper_mark_eV": -1.5}}, "shares_within_0.3_eV_of_the_valence_band_top_percent": {"Co 3d": 48, "Ge 4p": 24, "S 3p": 21, "Ge 4s": 1, "the rest": 5}, "shares_within_0.3_eV_of_the_conduction_band_bottom_percent": {"Co 3d": 62, "S 3p": 20, "Ge 4p": 11, "Ge 4s": 2, "the rest": 5}, "shares_of_the_highest_filled_state_percent": {"Co 3d": 44, "Ge 4p": 24, "S 3p": 24, "Ge 4s": 1, "the rest": 7}, "shares_of_the_lowest_empty_state_percent": {"Co 3d": 69, "S 3p": 14, "Ge 4p": 10, "the rest": 7}}, "structure": {"cell": {"a": 5.759, "b": 5.674, "c": 5.81, "beta": 115.2}, "sites": [["Co", "2a", 0.2108, 0, 0.4768], ["Co", "2a", 0.2444, 0.4979, 0.9496], ["Ge", "2a", 0.155, 0.1349, 0.0738], ["Ge", "2a", 0.3473, 0.6323, 0.384], ["S", "2a", 0.16, 0.3692, 0.5739], ["S", "2a", 0.3499, 0.8744, 0.8798]], "relaxed_in": "r²SCAN", "starting_structure": "a calculated one from the Alexandria database"}, "ground_state": {"method": "r²SCAN", "program": "our DFT code", "energy_above_hull_meV_per_atom": 20, "magnetic_order": "none"}, "notes_on_the_results": {"notes": ["Part of Ge 4p lies far down, among the s bands, which pull its lower mark down to −10.0 eV, so that isn't given as a value.", "The remaining notes are on the crystal's structure and ground state.", "In r²SCAN, a gap as narrow as this crystal's is often half the real one, or less."]}, "run_times": {"this_property": ["Our DFT code, r²SCAN single point with density of states (12 atoms, 180 k-points, 1,210-point k-mesh for the density of states): 56 s on 16 vCPUs (AMD EPYC)."]}}